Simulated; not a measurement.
{"formula": "Ta2Cr4Zn3C3", "space_group": "C2/c", "property": "electric field gradients and quadrupole couplings", "method": {"name": "r²SCAN", "program": "dft", "known_error": "In our tests on 74 crystals, none a known magnet or with a U, 83 quadrupole couplings lay typically 10% from the measured ones, but small ones can be far off, and in four salts with nearly degenerate d orbitals Fe's Mössbauer splittings were mostly 1.6 to 3 times too large."}, "notes": ["The gradients are for atoms at rest. Vzz is the tensor's principal value of largest size. A coupling is the size of eQVzz/h, for the isotope's tabulated quadrupole moment Q (Stone, IAEA, INDC(NDS)-0833, 2021). A site's number counts its element's sites in the structure's order.", "Spin–orbit coupling is left out, which can move the gradients at and beside Ta. In our tests it moved some heavy elements' by next to nothing, and Bi's in Bi₂Se₃ by over half.", "The gradients are those of the magnetic state, whose order, uneven filling of the orbitals or slight distortion can give a site a gradient or an asymmetry that the structure's symmetry forbids. Where it makes a site's atoms differ, the largest is given. An NQR line leaves out the hyperfine field of that order, which would split it.", "The remaining notes are on the crystal's structure and ground state.", "r²SCAN puts the magnetic metals Cr, Fe and Co too low in energy beside many of their compounds, so one that has been made can seem unstable, most of all where that element is among its competing phases.", "r²SCAN can give a metal moments that are too large, or that the real one lacks, and can choose the wrong order."], "caution": "Some of these results are doubtful; see the notes after them.", "values": {"sites": {"Ta": {"Vzz_1e21_V_per_m2": 5.53, "asymmetry": 0.15, "isotope": "181Ta", "quadrupole_coupling_size_MHz": 424, "highest_NQR_line_MHz": 90.6}, "Cr1": {"Vzz_1e21_V_per_m2": -1.08, "asymmetry": 0.42, "isotope": "53Cr", "quadrupole_coupling_size_MHz": 3.93, "highest_NQR_line_MHz": 2.02}, "Cr2": {"Vzz_1e21_V_per_m2": -1.2, "asymmetry": 0.35, "isotope": "53Cr", "quadrupole_coupling_size_MHz": 4.34, "highest_NQR_line_MHz": 2.21}, "Zn1": {"Vzz_1e21_V_per_m2": -5.29, "asymmetry": 0.49, "Vzz_axis": "at 90° to its shortest bond (to Zn)", "isotope": "67Zn", "quadrupole_coupling_size_MHz": 15.6, "highest_NQR_line_MHz": 4.48}, "Zn2": {"Vzz_1e21_V_per_m2": -5.53, "asymmetry": 0.47, "Vzz_axis": "at 89° to its shortest bond (to Zn)", "isotope": "67Zn", "quadrupole_coupling_size_MHz": 16.3, "highest_NQR_line_MHz": 4.71}, "C1": {"Vzz_1e21_V_per_m2": 0.47, "asymmetry": 0.24}, "C2": {"Vzz_1e21_V_per_m2": 0.4, "asymmetry": 0.08}}}, "structure": {"cell": {"a": 8.815, "b": 5.09, "c": 13.03, "beta": 103.06}, "sites": [["Ta", "8f", 0.0464, 0.0831, 0.8922], ["Cr", "8f", 0.1091, 0.4143, 0.0781], ["Cr", "8f", 0.2253, 0.4173, 0.422], ["Zn", "4e", 0, 0.4559, 0.25], ["Zn", "8f", 0.2308, 0.1471, 0.2503], ["C", "4c", 0.25, 0.25, 0], ["C", "8f", 0.0824, 0.2472, 0.4998]], "relaxed_in": "r²SCAN", "starting_structure": "a calculated one from the Open Quantum Materials Database"}, "ground_state": {"method": "r²SCAN", "program": "dft", "energy_above_hull_meV_per_atom": 68, "magnetic_order": "antiferromagnetic"}, "notes_on_the_results": {"notes": ["At Ta, Cr1, Cr2, C1 and C2, a coarser mesh of k-points may change the gradient by up to a quarter, or by 0.04 × 10²¹ V/m² where it is small."]}, "run_times": {"this_property": ["r²SCAN single point with electric field gradients, 2 runs (24 atoms, spin-polarised): 3.3 min (300 k-points) and 7.9 min (672 k-points) on 16 vCPUs (Intel Xeon)."]}}